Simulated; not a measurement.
{"formula": "MnCoGa2", "space_group": "P4/mmm", "property": "optical response and colour of a metal", "method": {"name": "r²SCAN", "program": "dft", "known_error": "In our tests on 21 metals, its reflectance near 633 nm missed the measured one by 4 percentage points in the median, but by 19 to 28 in copper, TiN and AuAl₂, and in an earlier test by 38 in VN."}, "notes": ["The spectrum is that of independent particles, without local fields or spin–orbit coupling. The free electrons' damping isn't calculated, but taken as 0.1 eV. The transitions between bands are smeared by 0.1 eV, and their lifetimes, which would smooth peaks and dips, are left out.", "A reflectance is a flat surface's at normal incidence, and the colour is that of its mirror reflection in daylight. They and ε are means over polarisations. The film is free-standing and has that mean ε, and the sunlight is AM1.5G. The sphere is far smaller than the wavelength, and a value for a range is a mean over photon energy.", "These are the figures of the magnetic order that is given, and can change much with that order. The plasma energy and colour can be far off if the moments are false.", "The lowest plasmon is taken as the first energy at which ε₁ rises through zero with an ε₂ under 2, or under 5 if that zero is sharp. The strongest peak of energy loss can lie far higher. Over 8 eV ε₁ often grazes zero, so the plasmon can be many eV wide, and another zero could have counted. Its energy hasn't been tested against measurement.", "The remaining notes are on the crystal's structure and ground state.", "r²SCAN puts the magnetic metals Cr, Fe and Co too low in energy beside many of their compounds, so one that has been made can seem unstable, most of all where that element is among its competing phases.", "r²SCAN can give a metal moments that are too large, or that the real one lacks, and can choose the wrong order."], "caution": "The crystal's structure or ground state is in some doubt; see the notes after the results.", "values": {"unscreened_plasma_energy_of_free_electrons_eV": 3.18, "least_unscreened_plasma_energy_over_polarisations_eV": 2.34, "polarisation_of_plasmon_and_onset": "across c", "lowest_plasmon_eV": 16.05, "interband_onset_eV": null, "reflectance_percent": {"450 nm": 49, "550 nm": 54, "633 nm": 54, "650 nm": 54}, "permittivity_at_633_nm": {"ε1": 5.8, "ε2": 24}, "interband_ε2": {"0.5 eV": 15, "0.75 eV": 20, "1 eV": 33, "1.25 eV": 36, "1.5 eV": 35, "2 eV": 24, "3 eV": 18, "5 eV": 10}, "colour_CIELAB": {"L*": 78, "a*": -2, "b*": 4, "C*": 5}, "sunlight_absorbed_by_an_opaque_piece_percent": 45, "daylight_through_a_10_nm_film_percent": 19, "width_of_hyperbolic_range_eV": 0.0, "absorption_of_a_small_sphere_in_water_um2_per_um3": {"400 to 700 nm": 12, "700 to 1350 nm": 3.5}, "mean_interband_ε2_from_800_to_2500_nm": 29}, "structure": {"cell": {"a": 3.798, "c": 3.623}, "sites": [["Mn", "1a", 0, 0, 0], ["Co", "1c", 0.5, 0.5, 0], ["Ga", "2e", 0, 0.5, 0.5]], "relaxed_in": "r²SCAN", "starting_structure": "a calculated one from the Alexandria database"}, "ground_state": {"method": "r²SCAN", "program": "dft", "energy_above_hull_meV_per_atom": 41, "magnetic_order": "antiferromagnetic"}, "notes_on_the_results": {"notes": ["The free electrons' plasma energy is 3.18 eV (3.5 across c and 2.3 along c). The plasmon is given for light polarised across c, where the crystal conducts best. That polarisation's ε₁ first rises through zero at 0.59 eV, but with an ε₂ of 21 that is too damped to count as a plasmon. The lowest zero that is sharp, or has little loss, is the plasmon at 16.05 eV.", "Up to 8 eV, the mean ε₂ of the transitions between bands has a local peak of 37 at 1.2 eV. For light polarised across c, the ε₂ of the transitions between bands is already over 1 at 0.3 eV, the lowest energy that is looked at, so no onset is given. A clear window, in which it stays under 1 just above the plasmon, is looked for only where the plasmon lies under 5 eV.", "At 633 nm, depending on the polarisation, it reflects 53% across c and 56% along c, a contrast of 3 points.", "The absorption of a small sphere of it in water has no strong, clear peak between 0.5 and 5 eV, but rises to 46 μm² per μm³ by 5 eV. The sphere's plasmon needs ε₁ near −3.5 and a small ε₂.", "From 3.16 eV to 4.63 eV, ε₁ is negative for one polarisation and positive for another, and that is the widest of several such stretches. But to count as hyperbolic it has to be larger in size than ε₂ in both, and no such range is 0.05 eV wide. Within that stretch it comes nearest at 4.32 eV, where ε is 2.3 + 12i across c and −2.1 + 11i along c.", "The remaining notes are on the crystal's structure and ground state.", "The crystal's relaxation moved far from the starting structure."]}, "run_times": {"this_property": ["r²SCAN single point with independent-particle optics (8 atoms, 810 k-points, 405-point k-mesh for the optics, 113 bands, k·p interpolation between the k-points, spin-polarised): 1.8 min on 4 vCPUs (AMD EPYC)."]}}